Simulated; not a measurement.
{"formula": "Cu2CdSiS4", "space_group": "Pmn2_1", "property": "elastic stiffness", "method": {"name": "r²SCAN, from the stresses under strains of about 1% with the atoms relaxed, at 0 K", "program": "dft", "known_error": "In our tests of r²SCAN on semiconductors and insulators without moments, the bulk modulus was typically 6% from the measured one (167 crystals), and the shear modulus 4%, mostly too high (57)."}, "notes": ["The constants are the independent ones, in Voigt's notation, with x along a and y in the plane of a and b.", "The first three moduli are a polycrystal's, as Hill's means of Reuss's and Voigt's bounds, and they give the sound speeds and the Debye temperature. The hydrostatic bulk modulus is a single crystal's, in the limit of zero pressure. The minimum conductivity is Cahill's estimate of what vibrations alone would carry in the same solid fully disordered, at high temperature, and isn't the crystal's.", "An elastically stable crystal can still have unstable vibrations.", "The remaining notes are on the crystal's structure and ground state.", "r²SCAN puts Cu's and Ag's filled d levels too high, so such a compound's gap is typically 0.6 to 1.1 eV too narrow, and can close."], "values": {"bulk_modulus_GPa": 80.3, "shear_modulus_GPa": 30.7, "young_modulus_GPa": 81.7, "poisson_ratio": 0.33, "elastically_stable": true, "elastic_constants_GPa": {"C11": 125, "C12": 62.7, "C13": 54.6, "C22": 116, "C23": 49.3, "C33": 151, "C44": 26.0, "C55": 27.3, "C66": 28.5}, "density_g_per_cm3": 4.3, "hydrostatic_bulk_modulus_GPa": 80.0, "bulk_modulus_bounds_GPa": [80.0, 80.6], "shear_modulus_bounds_GPa": [30.0, 31.4], "universal_anisotropy_index": 0.24, "bulk_over_shear_modulus": 2.62, "young_moduli_along_x_y_z_GPa": [85.0, 80.6, 122], "linear_compressibilities_along_x_y_z_per_TPa": [3.95, 4.98, 3.56], "longitudinal_sound_speed_km_per_s": 5.31, "transverse_sound_speed_km_per_s": 2.67, "mean_sound_speed_km_per_s": 3.0, "debye_temperature_K": 334, "minimum_lattice_thermal_conductivity_W_per_m_K": 0.83}, "measured": ["Measured: density 4.27 g/cm³ (orthorhombic, X-ray density).", "Measured: density 4.258 g/cm³ (wurtz-stannite, 300 K, X-ray)."], "structure": {"cell": {"a": 7.61, "b": 6.439, "c": 6.241}, "sites": [["Cu", "4b", 0.2485, 0.1752, 0], ["Cd", "2a", 0, 0.3469, 0.4969], ["Si", "2a", 0, 0.6809, 0.9934], ["S", "2a", 0, 0.3589, 0.9041], ["S", "2a", 0, 0.7086, 0.3359], ["S", "4b", 0.2238, 0.8405, 0.8653]], "relaxed_in": "r²SCAN", "starting_structure": "a calculated one from the Materials Project"}, "ground_state": {"method": "r²SCAN", "program": "dft", "energy_above_hull_meV_per_atom": 0, "magnetic_order": "none"}, "run_times": {"this_property": ["r²SCAN relaxation in a fixed cell for the elastic constants, 7 runs (16 atoms, 72 k-points): from 16 s (2 steps) to 92 s (6 steps) on 16 vCPUs, summing to 6.7 min."]}}